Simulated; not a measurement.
{"formula": "Hf6RhSb2", "space_group": "P-62m", "property": "Mössbauer parameters", "of": {"nucleus": "121Sb"}, "method": {"name": "r²SCAN", "program": "dft", "known_error": "In our tests its isomer shifts missed 16 measured ones by 0.5 mm/s on average, and its quadrupole couplings missed 83 measured ones of various elements, three of them Sb's, by 10% in the median."}, "notes": ["The parameters are for atoms at rest. Velocities are for the γ ray of 37.13 keV. The coupling is eQVzz, for the ground level's tabulated quadrupole moment Q of −543 mb (Stone, IAEA, INDC(NDS)-0833, 2021).", "The isomer shift is against InSb, from the density at the nucleus by a straight line that is fitted to the measured shifts of 16 sites. In our tests that line put InSb itself at +0.47 mm/s, and not at zero. How well it ranks similar crystals hasn't been tested.", "Spin–orbit coupling is left out, which can move the gradients at and beside Hf and Sb. In our tests it moved some heavy elements' by next to nothing, and Bi's in Bi₂Se₃ by over half."], "structure": {"cell": {"a": 7.782, "c": 3.599}, "sites": [["Hf", "3f", 0.4018, 0, 0], ["Hf", "3g", 0.7516, 0, 0.5], ["Rh", "1a", 0, 0, 0], ["Sb", "2d", "1/3", "2/3", 0.5]], "relaxed_in": "r²SCAN", "starting_structure": "a calculated one from the Open Quantum Materials Database"}, "values": {"sites": {"Sb": {"isomer_shift_mm_per_s": 2.35, "quadrupole_coupling_mm_per_s": 1.0, "Vzz_1e21_V_per_m2": -2.27, "asymmetry": 0, "Vzz_axis": "along c"}}}, "ground_state": {"method": "r²SCAN", "program": "dft", "energy_above_hull_meV_per_atom": 0, "magnetic_order": "none"}, "notes_on_the_results": {"notes": ["By Löwdin's projections, Sb's valence shell holds 1.42 s and 3.68 p electrons, of which the p orbital along the axis of Vzz holds 1.22 electrons, and the two across it 1.23 each on average. These counts move charge from anions to cations, so they compare only between sites with like neighbours, and to about 0.03 electron. In our tests an imbalance of under 0.2 electron followed the gradient poorly. In a few test crystals an s electron was worth about −19 mm/s of shift, and a p electron +1."]}, "run_times": {"this_property": ["r²SCAN single point with electric field gradients (9 atoms, 2,783 k-points): 36 s on 16 vCPUs (AMD EPYC).", "r²SCAN single point with electric field gradients (9 atoms, 1,152 k-points): 61 s on 4 vCPUs (AMD EPYC).", "r²SCAN single point (9 atoms, 686 k-points): 61 s on 4 vCPUs (AMD EPYC).", "Together these used 18 vCPU-minutes."]}}